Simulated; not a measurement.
{"formula": "K4NaCe3O8", "space_group": "R-3m", "property": "magnetic ground state among collinear orders", "method": {"name": "r²SCAN+U (U = 1 eV on Ce)", "program": "dft", "known_error": "On oxides and halides of Ce and uranium we have tested it on only two measured magnets, which are too few to give its error."}, "notes": ["The moments are spins alone, and a site's is that within a sphere whose radius is about 0.4 of its atom's shortest bond.", "The polarisation is averaged over about 0.1 eV.", "The moment on Ce is the spin alone, without the orbital moment, which opposes the spin and is usually larger."], "caution": "Some of these results are doubtful; see the notes after them.", "values": {"magnetic_order": "ferromagnetic", "kind_of_order_is_decided_in_this_method": false, "net_moment_μB_per_formula_unit": 1.0, "magnetisation_T": 0.043, "site_moments_μB": {"Ce": 0.34}, "spin_polarisation_at_fermi_level_percent": 100, "whole_band_gap_of_the_insulating_spin_eV": 3.43, "list_of_orders": [{"order": "parallel spins", "energy_meV_per_magnetic_atom": 0}, {"order": "spins opposed in none of the Ce–Ce pairs at 3.57 Å, none at 6.18 Å and all at 6.50 Å", "energy_meV_per_magnetic_atom": 0.0}, {"order": "spins opposed in 1/3 of the Ce–Ce pairs at 3.57 Å, 2/3 at 6.18 Å and 2/3 at 6.50 Å", "energy_meV_per_magnetic_atom": 4.2}, {"order": "spins opposed in 2/3 of the Ce–Ce pairs at 3.57 Å, 1/3 at 6.18 Å and 1/3 at 6.50 Å", "energy_meV_per_magnetic_atom": 10.0}]}, "structure": {"cell": {"a": 7.13, "c": 18.503}, "sites": [["K", "3a", 0, 0, 0], ["K", "9e", 0.5, 0, 0], ["Na", "3b", 0, 0, 0.5], ["Ce", "9d", 0.5, 0, 0.5], ["O", "6c", 0, 0, 0.2321], ["O", "18h", 0.1527, 0.8473, 0.104]], "relaxed_in": "r²SCAN+U (U = 1 eV on Ce)", "starting_structure": "a calculated one from the Alexandria database"}, "ground_state": {"method": "r²SCAN+U", "program": "dft", "energy_above_hull_meV_per_atom": 23}, "notes_on_the_results": {"notes": ["By their coarse meshes of k-points, the list's energies can be several meV off.", "The magnetic order is undecided, since the lowest states are too close to rank with confidence. One of them has opposed spins and no net moment, and the values are for another.", "This is the lowest state found from eight collinear starts. The list's distances and energies, per Ce, are from rougher runs with fewer k-points, on the structure relaxed from parallel spins. With the full k-points, and relaxed only where that promised a gain, the best other state lies within 0.1 meV per Ce of it. The list leaves out further states, from +10.1 up.", "The electrons with a U may settle in several states, and this is the lowest that a search found in this cell.", "The ground state's Fermi level lies less than 0.1 eV above a gap of about 2.3 eV, with 1 electron between them for every 16 atoms, and about 0.1 eV below a gap of about 0.7 eV, with 2 holes between them for every 16 atoms. It is a half-metal, with its gap in the minority spin.", "The crystal comes out as a metal with its U, which suits insulators: a U favours moments, and an order of charges or orbitals that would open a gap can be missed."]}}